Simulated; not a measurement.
{"formula": "RuTe2", "space_group": "Pnnm", "property": "band gap under pressure", "method": {"name": "r²SCAN, from cells of slightly less and more volume with the shape and atoms relaxed, at 0 K", "program": "dft", "known_error": "In our tests of r²SCAN on nine mostly stiff crystals without moments, the gap's dE/d ln V was on average 1.0 eV from the measured one and its dE/dP 7 meV per GPa, though a soft crystal's error per GPa can be many times that."}, "notes": ["The slopes leave out spin–orbit coupling, which can change them."], "caution": "The crystal's structure or ground state is in some doubt; see the notes after the results.", "structure": {"cell": {"a": 5.334, "b": 6.441, "c": 4.039}, "sites": [["Ru", "2a", 0, 0, 0], ["Te", "4g", 0.2196, 0.3671, 0]], "relaxed_in": "r²SCAN", "starting_structure": "a measured one from the Crystallography Open Database"}, "values": {"gap_slope_with_pressure_meV_per_GPa": 9.5, "gap_slope_with_log_volume_eV": -1.09, "least_direct_gap_slope_with_log_volume_eV": -1.8, "hydrostatic_bulk_modulus_GPa": 115}, "ground_state": {"method": "r²SCAN", "program": "dft", "energy_above_hull_meV_per_atom": 0, "band_gap_eV": 0.52, "band_gap_with_spin_orbit_eV": 0.46, "magnetic_order": "none"}, "notes_on_the_results": {"notes": ["With 2% less and more volume (steps of 0.02 in ln V), and the shape and atoms relaxed, the pressure changes by +2.41 and −2.18 GPa, which is a bulk modulus of 115 GPa. Each 1% of volume changes a by 0.38%, b by 0.30% and c by 0.32%.", "The r²SCAN gap changes by +22 meV when squeezed and by −22 meV when stretched, so dE/d ln V is −1.09 eV and dE/dP is 9.5 meV per GPa.", "The least direct gap changes by +36 meV when squeezed and by −36 meV when stretched, so its dE/d ln V is −1.80 eV and its dE/dP is 15.7 meV per GPa.", "The remaining notes are on the crystal's structure and ground state.", "Without spin–orbit coupling, a narrow gap in r²SCAN of a compound of Sb, Te, Hg or Tl can be too wide as well as too narrow."]}, "run_times": {"this_property": ["r²SCAN relaxation in a fixed cell, 6 runs (6 atoms, 280 k-points): from 11 s (1 step) to 22 s (4 steps) on 4 vCPUs (AMD EPYC), summing to 1.7 min.", "r²SCAN single point with band energies, 3 runs (6 atoms, 160 k-points): from 12 s to 14 s (both of those: bands at 58 k-points) on 4 vCPUs (AMD EPYC), summing to 38 s.", "Together these used 9.3 vCPU-minutes."]}}